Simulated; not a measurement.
{"formula": "Pd", "space_group": "P6_3/mmc", "property": "magnetic ground state among collinear orders", "method": {"name": "r²SCAN", "program": "dft", "known_error": "On metals with no moment on V to Ni or in an f shell in our tests, it told rightly whether a magnet has a net moment or is an antiferromagnet in 4 of 7, gave moments to 7 of 18 that have no magnetic order, and made weak magnets' moments several times too large. Its competing phases and elements may have used one too. Put on one zero, their energies agreed within 0.13 meV per atom in nine of ten, but about one magnetic run in fifty ended in another state."}, "notes": ["The moments are spins alone, and a site's is that within a sphere whose radius is about 0.4 of its atom's shortest bond.", "A label such as Pd1 counts that element's sites, in the structure's order."], "caution": "Some of these results are doubtful; see the notes after them.", "values": {"magnetic_order": "ferromagnetic", "kind_of_order_is_decided_in_this_method": true, "net_moment_μB_per_formula_unit": 0.43, "magnetisation_T": 0.33, "site_moments_μB": {"Pd1": 0.44, "Pd2": 0.46}, "spin_polarisation_at_fermi_level_percent": -82, "list_of_orders": [{"order": "parallel spins", "energy_meV_per_magnetic_atom": 0}, {"order": "no moments", "energy_meV_per_magnetic_atom": 11.9}]}, "structure": {"cell": {"a": 2.76, "c": 9.095}, "sites": [["Pd", "2a", 0, 0, 0], ["Pd", "2c", "1/3", "2/3", 0.25]], "relaxed_in": "r²SCAN", "starting_structure": "a calculated one from the Open Quantum Materials Database"}, "ground_state": {"method": "r²SCAN", "program": "dft", "energy_above_hull_meV_per_atom": 14}, "notes_on_the_results": {"notes": ["By their coarse meshes of k-points, the list's energies can be several meV off.", "The polarisation is averaged over about 0.1 eV, and is negative since it favours the minority spin.", "Another structure of this formula, a measured one (COD 9008478) in space group Fm-3m, lies 14 meV per atom below the crystal.", "DFT often gives a metal weak moments that the real one lacks, so this one's may not be real.", "This is the lowest state found from seven collinear starts. The list's distances and energies, per Pd, are from rougher runs with fewer k-points, on the structure relaxed from parallel spins. With the two compared states relaxed and with the full k-points, the best other state lies 15.6 meV per Pd higher."]}}